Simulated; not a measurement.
{"formula": "LaPd5Ga7", "space_group": "Imm2", "property": "Bader charges", "method": {"name": "r²SCAN, with Bader's analysis of the density", "program": "our DFT code", "known_error": "In our tests on over 100 crystals, our DFT code's and VASP's mean charges of an element differed by 0.01 e in the median, and by about 0.3 e at most, in perchlorates, where our DFT code's match a calculation with all the electrons."}, "notes": ["Sites are numbered by element in the order of the structure's list, and are given only where an element's atoms differ by 0.05 e or more.", "A Bader charge is not an oxidation state: in a salt it's usually smaller, and in an alloy it also counts how the atoms share the space.", "Our own script averages the atoms' charges, and gives any maximum of the density on a bond between two like atoms of a non-metal or metalloid to those atoms.", "Electrons between the atoms, as in an electride, count as an atom's unless the density has a maximum there."], "structure": {"cell": {"a": 5.459, "b": 9.174, "c": 8.701}, "sites": [["La", "2a", 0, 0, 0], ["Pd", "2b", 0, 0.5, 0.2797], ["Pd", "8e", 0.2481, 0.2687, 0.7531], ["Ga", "2a", 0, 0, 0.366], ["Ga", "2a", 0, 0, 0.6523], ["Ga", "2b", 0, 0.5, 0.7502], ["Ga", "4d", 0, 0.2977, 0.4941], ["Ga", "4d", 0, 0.3496, 0.0238]], "relaxed_in": "r²SCAN", "starting_structure": "a calculated one from the Alexandria database"}, "values": {"mean_charges_e": {"La": 1.54, "Pd": -0.64, "Ga": 0.23}, "charges_of_unlike_sites_e": {"Ga1": 0.18, "Ga2": 0.09, "Ga3": 0.33, "Ga4": 0.27, "Ga5": 0.25}, "mean_basin_volumes_Å3": {"La": 20.9, "Pd": 18.1, "Ga": 15.2}}, "ground_state": {"method": "r²SCAN", "program": "our DFT code", "energy_above_hull_meV_per_atom": 109, "magnetic_order": "none"}, "run_times": {"this_property": ["Our DFT code, r²SCAN single point with Bader charges (13 atoms, 500 k-points): 60 s on 16 vCPUs (Intel Xeon)."]}}